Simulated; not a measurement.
{"formula": "C18H14Cl2CoN4", "space_group": "Pc", "property": "Bader charges", "method": {"name": "r²SCAN+rVV10, with Bader's analysis of the density", "program": "our DFT code", "known_error": "In our tests on over 100 crystals, our DFT code's and VASP's mean charges of an element differed by 0.01 e in the median, and by about 0.3 e at most, in perchlorates, where our DFT code's match a calculation with all the electrons."}, "notes": ["Sites are numbered by element in the order of the structure's list, and are given only where an element's atoms differ by 0.05 e or more.", "A Bader charge is not an oxidation state: in a salt it's usually smaller, and in an alloy it also counts how the atoms share the space.", "Our own script averages the atoms' charges, and gives any maximum of the density on a bond between two like atoms of a non-metal or metalloid to those atoms.", "The remaining notes are on the crystal's structure and ground state.", "Without a U, the gap in r²SCAN+rVV10 of a compound with moments on an open d shell can be several times too narrow.", "r²SCAN+rVV10 can choose the wrong magnetic order, or give one to a crystal that really has none."], "caution": "The crystal's structure or ground state is in some doubt; see the notes after the results.", "structure": {"cell": {"a": 7.605, "b": 8.85, "c": 14.637, "beta": 116.98}, "sites": [["Co", "2a", 0.0018, 0.2084, -0.0025], ["C", "2a", -0.006, 0.3367, 0.1829], ["C", "2a", 0.0249, 0.4728, 0.2363], ["C", "2a", 0.1233, 0.1281, 0.8354], ["C", "2a", 0.1335, 0.4397, 0.7022], ["C", "2a", 0.1989, 0.3377, 0.5212], ["C", "2a", 0.2567, 0.4746, 0.5728], ["C", "2a", 0.2823, 0.068, 0.8243], ["C", "2a", 0.2857, 0.289, 0.4612], ["C", "2a", 0.4018, 0.435, 0.0665], ["C", "2a", 0.4264, 0.3788, 0.4515], ["C", "2a", 0.439, 0.0708, 0.9216], ["C", "2a", 0.4766, 0.1545, 0.0925], ["C", "2a", 0.4825, 0.2996, 0.1318], ["C", "2a", 0.4833, 0.4845, 0.0033], ["C", "2a", 0.5657, 0.0319, 0.1563], ["C", "2a", 0.5804, 0.318, 0.2381], ["C", "2a", 0.6635, 0.0536, 0.2616], ["C", "2a", 0.671, 0.1967, 0.3024], ["N", "2a", 0.0768, 0.3406, 0.1193], ["N", "2a", 0.1624, 0.4785, 0.1323], ["N", "2a", 0.1777, 0.1654, 0.9332], ["N", "2a", 0.372, 0.1293, 0.985], ["H", "2a", -0.0224, 0.4969, 0.793], ["H", "2a", -0.0267, 0.1472, 0.7782], ["H", "2a", 0.086, 0.2707, 0.5278], ["H", "2a", 0.1974, 0.3287, 0.7237], ["H", "2a", 0.239, 0.1833, 0.4198], ["H", "2a", 0.2823, 0.0289, 0.7546], ["H", "2a", 0.4912, 0.3429, 0.4028], ["H", "2a", 0.5543, 0.0794, 0.6231], ["H", "2a", 0.592, 0.0384, 0.951], ["H", "2a", 0.5951, 0.4165, -0.0037], ["H", "2a", 0.59, 0.4303, 0.2698], ["H", "2a", 0.7284, 0.0423, 0.8116], ["H", "2a", 0.7485, 0.2126, 0.3847], ["H", "2a", 0.9168, 0.2359, 0.1861], ["Cl", "2a", 0.7492, 0.3242, 0.8699], ["Cl", "2a", 0.9484, 0.0118, 0.5561]], "relaxed_in": "r²SCAN+rVV10", "starting_structure": "a measured one from the Crystallography Open Database"}, "values": {"mean_charges_e": {"Co": 1.21, "C": 0.12, "N": -0.87, "H": 0.1, "Cl": -0.69}, "charges_of_unlike_sites_e": {"C1": 0.47, "C2": 0.01, "C3": 0.46, "C4": 0.4, "C5": -0.02, "C6": 0.33, "C7": -0.01, "C8": -0.03, "C9": 0.01, "C10": -0.02, "C11": 0.39, "C12": 0.33, "C13": 0.0, "C14": -0.02, "C15": -0.01, "C16": -0.03, "C17": -0.03, "C18": -0.04, "N1": -0.81, "N2": -0.92, "N3": -0.82, "N4": -0.92, "H1": 0.12, "H2": 0.12, "H3": 0.1, "H4": 0.14, "H5": 0.07, "H6": 0.12, "H7": 0.06, "H8": 0.08, "H9": 0.17, "H10": 0.09, "H11": 0.09, "H12": 0.08, "H13": 0.07, "H14": 0.12}, "mean_basin_volumes_Å3": {"Co": 11.9, "C": 11.2, "N": 11.2, "H": 6.4, "Cl": 35.1}}, "ground_state": {"method": "r²SCAN+rVV10", "program": "our DFT code", "energy_above_hull_meV_per_atom": 254, "magnetic_order": "ferromagnetic", "kind_of_order_is_decided_in_this_method": false}, "notes_on_the_results": {"notes": ["The basins leave out 4% of the cell, where the density is under 0.001 electrons per bohr³.", "The remaining notes are on the crystal's structure and ground state.", "Its volume ends 7% smaller than in the measured structure from which it began. The calculation leaves out thermal and zero-point expansion.", "The magnetic order is undecided, since the lowest states are too close to rank with confidence. The spins lie 7.6 Å or more apart and hardly couple, so they would be paramagnetic at all but the lowest temperatures."]}, "run_times": {"this_property": ["Our DFT code, r²SCAN+rVV10 single point with Bader charges (78 atoms, 48 k-points, spin-polarised): 1.9 min on 16 vCPUs (AMD EPYC)."]}}